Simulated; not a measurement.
{"formula": "Ca2TiPt4Ge3", "space_group": "P-4m2", "property": "relaxed structure and formation energy", "method": {"name": "r²SCAN", "program": "our DFT code", "known_error": "On alloys and other crystals with few anions or none in our tests, it missed measured formation enthalpies by 0.05 eV per atom and volumes by 1.5% on average. Its competing phases and elements may have used any of our builds. Put on one zero, their energies agreed within 0.13 meV per atom in nine of ten, but about one magnetic run in fifty ended in another state."}, "notes": ["A learned potential took the relaxation's first steps, and DFT finished it. No distortion of lower symmetry was looked for, except any that an order of spins or orbitals brings, so the crystal may be unstable against one.", "The values with spin–orbit coupling rest on a further run, with no atom moved. All the others leave it out. In our tests on six compounds, our DFT code and VASP differed by 0.01 eV per atom on average in the coupling's effect on the formation energy.", "The hull is built from a list of measured and predicted phases of these elements, in the same method. Most of those were relaxed by a learned potential and then loosely by DFT, which in a few left the potential's cell as it was.", "In our tests the cohesive energies of 22 transition metals missed by 0.4 eV per atom on average, and a compound carries its elements' errors in proportion.", "The states at the Fermi level are averaged over about 0.1 eV.", "A label such as Pt1 counts that element's sites, in the structure's order.", "Our list of phases has no other structure of this formula, so none was compared."], "values": {"formation_energy_eV_per_atom": -0.902, "energy_above_hull_meV_per_atom": 53, "cohesive_energy_eV_per_atom": 5.22, "band_gap_eV": 0.0, "states_at_fermi_level_per_eV_per_atom": 0.52, "unenhanced_sommerfeld_coefficient_mJ_per_K2_per_mol_of_atoms": 1.23, "density_g_per_cm3": 10.1, "volume_Å3_per_atom": 18.52, "magnetic_order": "none", "formation_energy_with_spin_orbit_eV_per_atom": -0.889, "band_gap_with_spin_orbit_eV": 0.0, "states_at_fermi_level_with_spin_orbit_per_eV_per_atom": 0.53, "dimensions_of_bonding": 3, "is_polar": false, "nearest_neighbours_Å": {"Pt–Ge": 2.45, "Ti–Pt": 2.57, "Ca–Ge": 3.11}, "neighbours": {"Ca": "6 Ge (4 at 3.11 and 2 at 3.52 Å), 8 Pt (4 at 3.17 and 4 at 3.36 Å) and 2 Ti at 3.52 Å [1 more Ge at 4.19 Å]", "Ti": "4 Pt at 2.57 Å, 4 Ge at 2.89 Å and 4 Ca at 3.52 Å [distorted cuboctahedron]", "Pt1 and Pt2": "4 Ge at 2.55 Å, 4 Pt at 2.89 Å and 4 Ca at 3.36 Å", "Pt3": "3 Ge (1 at 2.45 and 2 at 2.57 Å), 2 Ti at 2.57 Å and 4 Ca at 3.17 Å", "Ge1": "4 Pt at 2.57 Å, 4 Ti at 2.89 Å and 4 Ca at 3.52 Å [distorted cuboctahedron]", "Ge2": "5 Pt (1 at 2.45 and 4 at 2.55 Å) and 4 Ca at 3.11 Å"}, "lowest_mixture_of_other_formulas": [{"formula": "Ca4Pt7Ge6", "space_group": "Im-3m", "share_of_atoms": 0.405, "formation_energy_eV_per_atom": -0.893, "structure_is_by_analogy": true}, {"formula": "TiPtGe", "space_group": "F-43m", "share_of_atoms": 0.3, "formation_energy_eV_per_atom": -0.974, "structure_is_from": "the Materials Project"}, {"formula": "Ca4Pt4Ge3", "space_group": "C2/c", "share_of_atoms": 0.209, "formation_energy_eV_per_atom": -1.022, "structure_is_by_analogy": true}, {"formula": "CaPt2", "space_group": "Fd-3m", "share_of_atoms": 0.086, "formation_energy_eV_per_atom": -1.024, "structure_is_from": "the Materials Project"}], "energy_above_that_mixture_meV_per_atom": 53}, "structure": {"cell": {"a": 4.09, "c": 11.068}, "sites": [["Ca", "2g", 0, 0.5, 0.2591], ["Ti", "1a", 0, 0, 0], ["Pt", "1c", 0.5, 0.5, 0.5], ["Pt", "1d", 0, 0, 0.5], ["Pt", "2g", 0, 0.5, 0.859], ["Ge", "1b", 0.5, 0.5, 0], ["Ge", "2g", 0, 0.5, 0.6374]], "relaxed_in": "r²SCAN", "before_relaxation": {"source": "a calculated one from the Alexandria database", "space_group": "P-4m2", "cell": {"a": 4.121, "c": 11.163}, "sites": [["Ca", "2g", 0, 0.5, 0.2583], ["Ti", "1a", 0, 0, 0], ["Pt", "1c", 0.5, 0.5, 0.5], ["Pt", "1d", 0, 0, 0.5], ["Pt", "2g", 0, 0.5, 0.8588], ["Ge", "1b", 0.5, 0.5, 0], ["Ge", "2g", 0, 0.5, 0.6372]]}}, "notes_on_the_results": {"notes": ["The formation energy is relative to fcc Ca, ω-Ti (lower in r²SCAN than its usual form), fcc Pt and diamond Ge.", "No lower state came from starting with parallel or opposed spins. The first, coarse run had moments, which died in the relaxation."]}, "run_times": {"relaxation_and_ground_state": ["The learned potential PET-MAD, first guess at the structure, which DFT may not use (10 atoms): 14 s on 4 vCPUs (AMD EPYC).", "Our DFT code, r²SCAN single point, 8 runs (10 atoms): from 9 s (256 k-points, light settings) to 21 s (196 k-points, spin-polarised, light settings) on 4 vCPUs (AMD EPYC), summing to 2.0 min.", "Our DFT code, r²SCAN single point, 3 runs (20 atoms, spin-polarised, light settings): from 16 s (98 k-points) to 38 s (128 k-points) on 16 vCPUs (AMD EPYC), summing to 78 s.", "Our DFT code, r²SCAN relaxation, 2 runs (10 atoms, 196 k-points, spin-polarised, 6 steps): 14 to 24 s each on 16 vCPUs (AMD EPYC).", "Our DFT code, r²SCAN single point with band energies (10 atoms, 256 k-points, bands at 115 k-points): 13 s on 16 vCPUs (AMD EPYC).", "Our DFT code, r²SCAN single point with density of states (10 atoms, 147 k-points, 1,176-point k-mesh for the density of states): 33 s on 4 vCPUs (AMD EPYC).", "Our DFT code, r²SCAN+SOC single point with density of states (10 atoms, 147 k-points, 1,176-point k-mesh for the density of states): 41 s on 16 vCPUs (AMD EPYC).", "Together these used 56 vCPU-minutes."]}}